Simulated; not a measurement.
{"formula": "AgZrSnS4", "space_group": "Imma", "property": "Mössbauer parameters", "of": {"nucleus": "119Sn"}, "method": {"name": "r²SCAN", "program": "dft", "known_error": "In our tests its isomer shifts missed 27 measured ones by 0.12 mm/s on average, and its splittings were typically a quarter off, and too large for tin(II)."}, "notes": ["The parameters are for atoms at rest. Velocities are for the γ ray of 23.87 keV. The splitting has the sign of eQVzz, for the excited level's tabulated quadrupole moment Q of −132 mb (Stone, IAEA, INDC(NDS)-0833, 2021).", "The isomer shift is against CaSnO₃ or SnO₂, from the density at the nucleus by a straight line that is fitted to the measured shifts of 27 sites. How well it ranks similar crystals hasn't been tested.", "Spin–orbit coupling is left out, which can move the gradients at and beside Sn. In our tests it moved some heavy elements' by next to nothing, and Bi's in Bi₂Se₃ by over half."], "values": {"sites": {"Sn": {"isomer_shift_mm_per_s": 2.4, "quadrupole_splitting_mm_per_s": 0.15, "Vzz_1e21_V_per_m2": -1.76, "asymmetry": 0.48, "Vzz_axis": "along b"}}}, "structure": {"cell": {"a": 7.548, "b": 7.692, "c": 11.103}, "sites": [["Ag", "4e", 0, 0.25, 0.6284], ["Zr", "4c", 0.25, 0.25, 0.25], ["Sn", "4a", 0, 0, 0], ["S", "8h", 0, 0.0186, 0.2399], ["S", "8i", 0.2441, 0.25, 0.0194]], "relaxed_in": "r²SCAN", "starting_structure": "a calculated one from the Alexandria database"}, "ground_state": {"method": "r²SCAN", "program": "dft", "energy_above_hull_meV_per_atom": 15, "magnetic_order": "none"}, "notes_on_the_results": {"notes": ["By Löwdin's projections, Sn's valence shell holds 1.50 s and 1.80 p electrons, of which the p orbital along the axis of Vzz holds 0.61 electrons, and the two across it 0.60 each on average. These counts move charge from anions to cations, so they compare only between sites with like neighbours, and to about 0.03 electron. In our tests an imbalance of under 0.2 electron followed the gradient poorly. In a few test crystals an s electron was worth about +3.6 mm/s of shift, and a p electron −0.4."]}, "run_times": {"this_property": ["r²SCAN single point with electric field gradients, 2 runs (14 atoms): 11 s (300 k-points) and 15 s (576 k-points) on 16 vCPUs (AMD EPYC).", "r²SCAN single point (14 atoms, 300 k-points): 10 s on 16 vCPUs (AMD EPYC).", "Together these used 9.6 vCPU-minutes."]}}